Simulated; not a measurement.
{"formula": "Mg2In2S5", "space_group": "P-3m1", "property": "infrared spectrum", "method": {"name": "r²SCAN+rVV10, from the harmonic vibrations at Γ and the Born charges, with the response to a field in r²SCAN", "program": "dft", "known_error": "In our tests of r²SCAN on 200 measured infrared and Raman lines of 41 crystals, half of the frequencies were within 1.6% and nine in ten within 7%, soft ones worst, but no intensity was compared with a measurement."}, "notes": ["By symmetry, the optical modes are 4A1g + 4Eg, seen in Raman spectra alone; and 4A2u + 4Eu, seen in infrared spectra alone.", "Only a few kinds of bond are examined in naming a mode's motion, so it may also stretch others.", "The lines are at their harmonic, transverse frequencies. Stability away from Γ wasn't calculated. Intensities are areas, averaged over directions and for a mole of the formula as it's written. A relative one has the largest as 100, and is null where symmetry forbids the line. Brackets give the direction of the field that is absorbed. Only the main shares of the kinetic energy are given.", "The remaining notes are on the crystal's structure and ground state.", "The gap in r²SCAN+rVV10 is typically 20 to 30% too narrow, by our tests."], "values": {"infrared_active_lines": 8, "strongest_line_cm-1": 248, "its_intensity_km_per_mol": 1824, "total_intensity_km_per_mol": 3484, "highest_polar_longitudinal_frequency_cm-1": 414, "lines": [{"frequency_cm-1": 29, "symmetry": "Eg", "relative_intensity": null, "raman_active": true, "kinetic_energy": "In 80%, S 20%"}, {"frequency_cm-1": 36, "symmetry": "Eu (⊥ c)", "relative_intensity": 0, "raman_active": false, "kinetic_energy": "S 47%, In 28%, Mg 25%"}, {"frequency_cm-1": 77, "symmetry": "A1g", "relative_intensity": null, "raman_active": true, "kinetic_energy": "In 67%, S 31%"}, {"frequency_cm-1": 85, "symmetry": "Eg", "relative_intensity": null, "raman_active": true, "kinetic_energy": "S 64%, Mg 35%"}, {"frequency_cm-1": 145, "symmetry": "Eu (⊥ c)", "relative_intensity": 11, "raman_active": false, "kinetic_energy": "S 97%"}, {"frequency_cm-1": 178, "symmetry": "A2u (∥ c)", "relative_intensity": 0, "raman_active": false, "kinetic_energy": "S 54%, Mg 33%"}, {"frequency_cm-1": 248, "symmetry": "Eu (⊥ c)", "relative_intensity": 100, "raman_active": false, "kinetic_energy": "Mg 59%, S 40%"}, {"frequency_cm-1": 252, "symmetry": "Eg", "relative_intensity": null, "raman_active": true, "kinetic_energy": "Mg 63%, S 36%"}, {"frequency_cm-1": 262, "symmetry": "Eu (⊥ c)", "relative_intensity": 29, "raman_active": false, "kinetic_energy": "S 79%, In 19%", "motion": "stretches In–S"}, {"frequency_cm-1": 264, "symmetry": "Eg", "relative_intensity": null, "raman_active": true, "kinetic_energy": "S 80%, In 18%", "motion": "stretches In–S"}, {"frequency_cm-1": 265, "symmetry": "A2u (∥ c)", "relative_intensity": 18, "raman_active": false, "kinetic_energy": "S 79%, In 17%", "motion": "stretches In–S"}, {"frequency_cm-1": 276, "symmetry": "A1g", "relative_intensity": null, "raman_active": true, "kinetic_energy": "S 78%, Mg 19%"}, {"frequency_cm-1": 313, "symmetry": "A1g", "relative_intensity": null, "raman_active": true, "kinetic_energy": "Mg 65%, S 18%, In 18%"}, {"frequency_cm-1": 323, "symmetry": "A2u (∥ c)", "relative_intensity": 17, "raman_active": false, "kinetic_energy": "Mg 51%, S 45%"}, {"frequency_cm-1": 390, "symmetry": "A2u (∥ c)", "relative_intensity": 15, "raman_active": false, "kinetic_energy": "S 86%", "motion": "stretches In–S"}, {"frequency_cm-1": 416, "symmetry": "A1g", "relative_intensity": null, "raman_active": true, "kinetic_energy": "S 74%", "motion": "stretches In–S"}]}, "structure": {"cell": {"a": 3.844, "c": 15.646}, "sites": [["Mg", "2d", "1/3", "2/3", 0.0952], ["In", "2d", "1/3", "2/3", 0.6711], ["S", "1a", 0, 0, 0], ["S", "2d", "1/3", "2/3", 0.4025], ["S", "2d", "1/3", "2/3", 0.8229]], "relaxed_in": "r²SCAN+rVV10", "starting_structure": "a calculated one, made by putting other elements into a structure from the Materials Project or the Crystallography Open Database and relaxing it with the learned potential PET-OMat"}, "ground_state": {"method": "r²SCAN+rVV10", "program": "dft", "energy_above_hull_meV_per_atom": 41, "magnetic_order": "none"}, "notes_on_the_results": {"notes": ["The Born charges, as means over directions and each element's atoms, are 2.28 for Mg, 2.64 for In and −1.97 for S. A line's dipole needn't follow from the mean Born charges, since their principal values run from −2.54 to −1.19 for S."]}, "run_times": {"this_property": ["r²SCAN+rVV10 finite-difference Γ-point phonons with their ground state (9 atoms, 98 k-points): 24 s on 16 vCPUs (AMD EPYC).", "r²SCAN DFPT permittivity and Born charges with their ground state (9 atoms, 98 k-points, further k-points of its own for the field's response): 29 s on 4 vCPUs (Intel Xeon 6975P-C).", "Together these used 8.3 vCPU-minutes."]}}